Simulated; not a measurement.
{"material": "amorphous Ti₅₄Zr₃₃Ta₁₃ oxide", "family": "amorphous high-κ oxides", "design": {"base": "Ti", "second": "Ta", "second_percent": 13, "third": "Zr", "third_percent": 33, "fourth": null, "fourth_percent": 0, "nitrogen": 0}, "nominal_atomic_percent": {"O": 67.37, "Ta": 4.24, "Ti": 17.62, "Zr": 10.77}, "method": "One cell of this glass, which learned potentials quenched from the melt and DFT then relaxed. One cell's values scatter about the glass's. Springs kept the hot anions from pairing. So fast a quench leaves more disorder than a real glass has, and the composition may really crystallise or unmix. VASP then calculated the cells in r²SCAN+rVV10 at one k-point, without spin. A cell counts as relaxed if no force is over 0.15 eV/Å. A learned potential proposes how the ions follow a strain or a field, and directions in which it slides are pinned. That can leave one cell's modulus a fifth too high. The moduli are Voigt's averages, an upper bound. Neighbours are counted within 1.32 times the cation's usual distance to its three nearest anions, and their means are over the cations. The mean bond length averages each kind of bond's median. The formation energy is from the elements' crystals and molecules, whose runs had their own cutoff and k-meshes, with no correction. The electrons' responses are plain r²SCAN's. The spectrum is of independent electrons on a finer mesh, with the empty bands raised by HSE06's shift. Tauc's line is fitted where α is 30,000 to 200,000 per cm, and no gap is given where it ends well below the cells' lowest transitions. The index is at 633 nm, from ε∞ in a finite field, with that spectrum's dispersion.", "check_against_measurements": {"summary": "Against measurements on dense films and bulk glasses of oxides and oxynitrides, this method's mean error, and its root-mean-square error in a change, were: density 1% low and 5% (45 cases); Young's modulus 18% low and 21% (29 cases); index 1% high and 3% (34 cases); dielectric constant κ 3% low and 37% (76 cases); Tauc gap 13% low and 23% (31 cases, and 1 with no value). Over amorphous materials of all sorts, they were 1% high and 2% for 50 bond lengths, and 1% high and 13% for 53 coordination numbers. No formation energy or thermal conductivity was compared.", "properties": {"density": {"bar": "met", "least_change_taken_as_resolved": "12%"}, "Young's modulus": {"bar": "missed, with an error in a change of 21% (23% among films), against a bar of 11% and 64% for predicting no change", "least_change_taken_as_resolved": "26%"}, "refractive index": {"bar": "missed, with an error in a change of 4.1% among films, against a bar of 3.5% and 19% for predicting no change", "least_change_taken_as_resolved": "7%"}, "dielectric constant κ": {"bar": "missed, with an error in a change of 37% (45% among films), against a bar of 15% and 90% for predicting no change", "least_change_taken_as_resolved": "57%"}, "Tauc gap": {"bar": "missed, with an error in a change of 23%, against a bar of 9% and 39% for predicting no change", "least_change_taken_as_resolved": "26%"}, "mean bond length": {"bar": "missed, with an error in a change of 2.7% among films, against a bar of 2% and 22% for predicting no change", "least_change_taken_as_resolved": "4%"}, "mean coordination number": {"bar": "missed, with an error in a change of 13% (15% among films), against a bar of 10% and 69% for predicting no change", "least_change_taken_as_resolved": "17%"}}}, "known_limit": "In the comparison with measurements, five of nine films with much La or Zr had a calculated κ of 1.6 to 1.8 times the measured one, though two of LaLuO₃ had a third too little. So a rise in κ that comes from adding either may not be real.", "atoms_in_the_cell": {"O": 66, "Ta": 4, "Ti": 17, "Zr": 11}, "density_g_per_cm3": 5.187, "youngs_modulus_gpa": 126.377, "mean_coordination": 6.031, "mean_bond_length_angstrom": 2.024, "formation_energy_ev_per_atom": -3.377, "static_dielectric_constant": 27.594, "refractive_index": 2.32, "tauc_gap_ev": 4.165, "bulk_modulus_gpa": 111.968, "shear_modulus_gpa": 48.166, "electronic_dielectric_constant": 5.116, "hse06_gap_between_levels_at_gamma_ev": 3.964, "failures": [], "structure_from_the_learned_potential": {"cubic_cell_side_angstrom": 10.49, "positions_angstrom": {"O": [[7.154, 4.501, 4.071], [5.541, 1.001, 7.026], [3.613, 4.692, 1.104], [5.414, 3.456, 6.13], [9.583, 1.527, 9.16], [8.643, 3.685, 9.971], [10.124, 5.137, 8.15], [3.974, 8.152, 2.587], [2.84, 1.891, 9.849], [8.555, 0.971, 3.385], [6.075, 4.493, 0.188], [0.806, 3.159, 9.079], [10.238, 10.401, 6.09], [5.804, 8.059, 4.255], [8.141, 5.139, 1.806], [7.963, 6.254, 9.326], [8.083, 3.931, 7.232], [1.861, 5.972, 6.81], [5.08, 5.432, 8.629], [9.729, 3.345, 3.643], [5.519, 8.064, 7.618], [2.633, 5.278, 9.126], [2.457, 8.36, 7.974], [7.36, 0.692, 10.349], [8.483, 6.843, 4.044], [0.889, 1.537, 4.216], [2.404, 9.906, 0.1], [7.687, 8.967, 2.02], [7.21, 2.76, 1.86], [6.704, 8.611, 10.024], [1.988, 7.202, 1.172], [5.121, 2.211, 0.398], [10.345, 6.095, 2.49], [5.985, 6.746, 1.562], [4.427, 10.372, 9.051], [8.625, 9.203, 4.417], [0.526, 8.004, 4.792], [9.836, 10.483, 0.933], [4.887, 5.519, 3.737], [7.114, 1.776, 5.113], [9.209, 7.232, 6.759], [2.688, 3.235, 5.18], [4.854, 9.706, 1.067], [3.247, 3.297, 7.774], [0.791, 10.36, 8.773], [2.367, 6.289, 3.61], [0.743, 4.844, 0.521], [5.007, 2.848, 3.241], [5.935, 0.133, 3.2], [7.386, 9.75, 6.434], [6.198, 2.797, 8.731], [4.113, 7.5, 9.93], [2.964, 1.302, 1.935], [0.376, 3.126, 6.603], [0.526, 9.835, 3.13], [4.37, 6.267, 5.966], [2.465, 0.44, 6.9], [8.527, 1.486, 7.081], [3.009, 8.662, 5.18], [8.621, 9.431, 8.76], [9.442, 7.747, 0.653], [1.858, 3.772, 2.999], [3.369, 0.884, 4.551], [0.272, 2.254, 1.45], [6.998, 6.046, 6.31], [10.394, 5.209, 5.026]], "Ta": [[8.432, 9.399, 0.288], [3.802, 7.232, 4.29], [1.975, 5.343, 1.852], [7.134, 2.569, 10.427]], "Ti": [[5.777, 5.038, 5.33], [8.44, 5.739, 7.654], [9.606, 3.111, 8.094], [9.7, 0.105, 7.924], [8.479, 0.336, 5.281], [2.658, 9.986, 8.53], [6.632, 1.747, 3.349], [3.964, 0.8, 0.463], [1.683, 4.325, 7.924], [10.246, 1.116, 2.709], [5.827, 8.929, 2.478], [0.792, 3.4, 4.781], [3.201, 2.367, 3.385], [8.996, 5.016, 3.526], [3.265, 8.388, 0.794], [0.351, 6.668, 5.966], [6.772, 2.407, 6.952]], "Zr": [[0.882, 1.43, 10.278], [1.558, 10.084, 4.957], [6.218, 9.709, 8.291], [7.414, 7.921, 5.499], [6.039, 4.749, 2.237], [9.749, 8.078, 2.978], [4.223, 3.819, 9.681], [3.669, 6.736, 7.864], [3.76, 1.879, 6.348], [6.016, 6.657, 10.063], [9.437, 5.615, 0.377]]}}, "structure_relaxed_by_dft": {"cubic_cell_side_angstrom": 10.481, "positions_angstrom": {"O": [[7.172, 4.527, 4.077], [5.539, 0.996, 7.059], [3.613, 4.717, 1.114], [5.414, 3.458, 6.123], [9.553, 1.499, 9.148], [8.637, 3.677, 9.964], [10.104, 5.128, 8.22], [3.975, 8.104, 2.569], [2.829, 1.932, 9.888], [8.552, 0.994, 3.386], [6.078, 4.499, 0.188], [0.789, 3.124, 9.076], [10.231, 10.402, 6.08], [5.825, 8.042, 4.22], [8.149, 5.151, 1.782], [7.936, 6.263, 9.295], [8.076, 3.93, 7.23], [1.84, 5.934, 6.811], [5.063, 5.419, 8.629], [9.729, 3.344, 3.635], [5.463, 8.026, 7.737], [2.617, 5.26, 9.13], [2.41, 8.326, 7.96], [7.362, 0.684, 10.364], [8.523, 6.855, 4.0], [0.886, 1.546, 4.225], [2.361, 9.93, 0.088], [7.725, 8.933, 2.014], [7.198, 2.776, 1.867], [6.677, 8.626, 10.061], [1.917, 7.244, 1.237], [5.119, 2.207, 0.415], [10.354, 6.08, 2.474], [6.007, 6.78, 1.557], [4.391, 10.362, 9.058], [8.662, 9.222, 4.392], [0.551, 8.025, 4.755], [9.848, 10.467, 0.941], [4.899, 5.521, 3.739], [7.071, 1.737, 5.111], [9.246, 7.213, 6.725], [2.681, 3.227, 5.182], [4.796, 9.695, 1.075], [3.235, 3.284, 7.777], [0.77, 10.335, 8.745], [2.364, 6.28, 3.648], [0.767, 4.847, 0.504], [5.006, 2.844, 3.248], [5.97, 0.092, 3.145], [7.374, 9.714, 6.421], [6.197, 2.798, 8.724], [4.05, 7.467, 9.972], [2.947, 1.296, 1.955], [0.351, 3.14, 6.604], [0.567, 9.853, 3.11], [4.374, 6.264, 5.978], [2.471, 0.427, 6.899], [8.512, 1.487, 7.062], [3.037, 8.663, 5.194], [8.58, 9.403, 8.74], [9.464, 7.74, 0.605], [1.853, 3.783, 3.003], [3.37, 0.894, 4.554], [0.272, 2.264, 1.44], [7.003, 6.079, 6.307], [10.39, 5.207, 5.01]], "Ta": [[8.433, 9.388, 0.275], [3.818, 7.223, 4.293], [1.963, 5.364, 1.86], [7.131, 2.57, 10.424]], "Ti": [[5.787, 5.049, 5.328], [8.449, 5.737, 7.641], [9.594, 3.084, 8.093], [9.675, 0.084, 7.895], [8.454, 0.342, 5.27], [2.637, 9.95, 8.514], [6.612, 1.714, 3.324], [3.949, 0.816, 0.479], [1.664, 4.308, 7.943], [10.242, 1.13, 2.707], [5.828, 8.844, 2.412], [0.792, 3.397, 4.78], [3.199, 2.386, 3.381], [9.003, 5.015, 3.493], [3.213, 8.397, 0.8], [0.386, 6.677, 5.914], [6.766, 2.411, 6.944]], "Zr": [[0.873, 1.393, 10.276], [1.575, 10.078, 4.954], [6.198, 9.7, 8.296], [7.465, 7.912, 5.434], [6.055, 4.764, 2.23], [9.788, 8.097, 2.921], [4.214, 3.807, 9.694], [3.634, 6.711, 7.863], [3.765, 1.876, 6.353], [5.997, 6.668, 10.026], [9.444, 5.612, 0.328]]}}, "run_times": ["melt and quench on the learned potential PET-MAD-S 1.6 (with VASP's single points, to correct its pressure), 6 runs (98 to 102 atoms): 4,246 to 8,741 s each on 4 vCPUs (AMD EPYC).", "r²SCAN+rVV10 relaxation in VASP, 6 runs (98 to 102 atoms): 536 to 5,317 s each on 16 vCPUs (AMD EPYC, Intel Xeon).", "r²SCAN response to a field in VASP, 4 runs (98 to 101 atoms): 1,567 to 2,897 s each on 16 vCPUs (AMD EPYC).", "r²SCAN+rVV10 force constants in VASP, 4 runs (98 to 101 atoms): 576 to 1,031 s each on 16 vCPUs (AMD EPYC).", "r²SCAN+rVV10 elastic constants in VASP, 6 runs (98 to 102 atoms): 1,124 to 2,695 s each on 16 vCPUs (AMD EPYC).", "HSE06 levels in VASP, 4 runs (98 to 101 atoms): 230 to 385 s each on 16 vCPUs (AMD EPYC, Intel Xeon).", "r²SCAN optical spectrum in VASP, 4 runs (98 to 101 atoms): 812 to 1,403 s each on 16 vCPUs (AMD EPYC)."]}